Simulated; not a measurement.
{"property": "core-level binding energies and their shifts (XPS)", "surface": "bare β-Si₃N₄(0001)", "species": "HBr (hydrogen bromide), after a reaction on the surface. It is split into Br (bonded to the surface's Si) and H (bonded to the surface's N). Within the adsorbate 1 Br–H bond opened.", "structure_from": "r²SCAN+rVV10 in our DFT code relaxed it, after a search with a learned potential. That search was for the whole adsorbate and met this product on the way, so other products may lie lower, and the barrier to it wasn't calculated. In that functional it lies at -3.55 eV from the clean slab and the free adsorbate.", "series": ["Core levels of the products of the adsorption of the hydrides of Ge, As, Se and Br on bare β-Si₃N₄(0001), changing the element", "Core levels of the products of the adsorption of the hydrogen halides on bare β-Si₃N₄(0001), changing the halogen", "Core levels of the products of the adsorption of HBr on β-Si₃N₄(0001), changing how the surface is ended"], "slab": "The slab was cut from the bulk crystal, with five atomic planes. Its lowest layers are held at the bulk's places, and their cut bonds are capped with H. Its top was annealed with the learned potential PET-MAD-S 1.6, and r²SCAN+rVV10 then chose among several forms. Here its cell has 45 Si, 60 N, 19 H and Br in all, on 1.50 nm², which makes 0.67 of the added species per nm². This is the cleaved face, whose threefold Si and twofold N atoms have states in the gap. The crystal's own narrow channels run straight through the slab, to its held back. The clean face is metastable, as a rearranged form of a slab of 123 atoms lies about 1.5 eV lower in r²SCAN+rVV10.", "definition": "A binding energy is the energy that takes one electron out of that atom's core shell, with the other electrons relaxed and the nuclei held, as in the main line of an X-ray photoelectron spectrum (XPS). It counts from the clean face's vacuum level, with the substrate's own lines held where they are on the clean face, as spectra are aligned in practice. A measured spectrum counts from the sample's Fermi level, and so lies several eV lower, so it's the distances between the lines here, the substrate's included, that compare with one. A shift is this line less the other, so that a positive one is a higher binding energy. Its initial-state part is the change in the depth of the shell's Kohn–Sham level without a hole, and its final-state part is the rest, which is negative where the hole is better screened. Satellites, multiplets and vibrations are left out.", "method": "Plane-wave PAW DFT in VASP 6.6.1, in r²SCAN, HSE06 and PBEsol, all on that one structure, with a cutoff of 450 eV, real-space projectors, Gaussian smearing of 0.05 eV, the Γ point, and the Coulomb kernel cut off across the vacuum. The PAW files are Si_GW, N_GW, H and Br_GW. Each energy is the difference of two self-consistent total energies, with and without the hole (ΔSCF). The hole is spherical and has no spin, and the rest of the core is frozen. The runs have no spin. The electron leaves the slab. Our own classical correction turns the thin slab, with a hole in every cell, into a thick solid with one hole. It treats the hole as a charge in a layered dielectric (after Komsa and Pasquarello, Phys. Rev. Lett. 110, 095505, 2013), whose permittivity is the slab's own answer to a field in r²SCAN. With a hole the bands' fillings are held, with few or no empty bands, so VASP's warnings of too few bands and of their order are expected. The energy is minimised until a step gains under 3 meV, or for at most 16 steps (twice, if those still gain over 30), in PBEsol from the ground state's orbitals, and then in each other functional from the last one's. That aims at the state which grows out of the ground state, though where the hole pulls an empty level down, electrons can drift into it. Charges are Bader's, from critic2, and count the hole's own. They're only a rough guide to a shift, since a hole makes its atom's basin swell, and the border between two atoms of one element moves easily. So a species' gain of Bader electrons overstates what the hole draws from the slab, most of all where its atom is bonded to the surface. A bond here is a distance within about 0.4 Å of the sum of two covalent radii.", "scale": "The calculation gives only differences, so each functional is made to match one measured line of each element, which no shift depends on: Br 3d5/2 at 77.36 eV in HBr gas (as given by Beach, 1985); Si 2p3/2 at 107.1 eV in SiH4 gas (our estimate from the 107.3 eV that Ozaki et al., 2016 give for Si 2p, which we take for the doublet's centre); N 1s at 405.52 eV in NH3 gas (as given by Jana and Herbert, 2023).", "known_errors": "Our lab check was on OH, water and small molecules on oxides, half of them on TiO₂. r²SCAN missed 14 measured shifts between two lines of one element in one sample by 0.30 eV on average, or 11% of their mean size (HSE06 by 0.31 eV and PBEsol by 0.29 eV), and by 1.1 at most, and had the right sign in 14 of the 14 of 0.2 eV or more. It missed 4 distances between lines of unlike elements by 0.34 eV on average, or 0.16% (HSE06 by 0.26 eV and PBEsol by 0.53 eV), and by 0.5 at most. That met our own marks. It had no case like this one, with such a species on this sort of substrate, so these values' errors may be larger. On the molecules by which we chose the PAW files, r²SCAN's shifts differed on average from those of all-electron PySCF, whose whole core relaxes, by 0.08 eV for Br (3%; 4 molecules; 0.01 eV in the final-state part alone), 0.18 eV for Si (7%; 6 molecules; 0.11 eV in the final-state part alone) and 0.04 eV for N (1%; 8 molecules; 0.02 eV in the final-state part alone). In tests on a few insulators and semiconductors, a line moved by 0.03 eV on average and 0.16 at most with the holes twice as far apart, at the same coverage (21 holes, in PBEsol); by 0.03 eV on average and 0.10 at most with a thicker slab (9 holes, in PBEsol); by 0.01 eV on average and 0.08 at most with a finer k-mesh (15 holes, in PBEsol); by 0.03 eV on average and 0.13 at most with a cutoff of 600 eV and exact projectors (9 holes, in r²SCAN). Between our thin slabs of one compound, the distance of the substrate's own lines from each other varies by up to about 0.4 eV (0.7 in SrTiO₃). No shift of a surface species from a free molecule was checked against measurements, and such a one also has the error of the face's vacuum level. The lines are for this coverage, and include the field of the species in the other cells. In three PBEsol tests outside metals, a quarter of the coverage moved a line by 0.14 to 0.37 eV, or 14 to 27% of the species' change to the vacuum level. A line also depends on its structure: bonds 0.02 Å shorter moved one molecule's Hf 4f by 0.22 eV.", "substrate": {"about": "Its own lines are of a hole on one atom near the clean slab's middle, which is only 3 Å under its outermost atoms, moved by their initial-state shifts to the mean of that element's atoms there.", "binding_energy_eV": {"Si 2p3/2": {"r²SCAN": 106.81, "HSE06": 106.81, "PBEsol": 106.73}, "N 1s": {"r²SCAN": 402.64, "HSE06": 402.66, "PBEsol": 402.81}}, "standard_deviation_of_those_atoms'_levels_in_r²SCAN_eV": {"Si": 0.15, "N": 0.25}, "electronic_permittivity_in_the_slab's_middle_in_r²SCAN": 4.3, "change_of_the_vacuum_level_from_the_clean_face's_in_r²SCAN_eV": -0.03}, "lines": [{"line": "Br 3d5/2", "atom": "Br1", "which_is": "Br, bonded to Si of the surface", "atoms_like_it_with_itself": 1, "bond_lengths_ang": {"surface Si": [2.19]}, "height_over_the_clean_face's_outermost_heavy_atom_ang": 1.8, "binding_energy_eV": {"r²SCAN": 75.01, "HSE06": 74.99, "PBEsol": 75.05}, "shifts": [{"from": "free HBr's Br bonded to H", "eV": {"r²SCAN": -2.35, "HSE06": -2.37, "PBEsol": -2.31}, "initial-state_part_in_r²SCAN_eV": -0.29, "final-state_part_in_r²SCAN_eV": -2.06}], "in_r²SCAN": {"bader_charge_without_and_with_the_hole_e": [-0.69, 0.07], "species'_gain_of_bader_electrons_with_the_hole": 0.25, "correction_for_the_hole's_images_already_included_eV": 2.09}}, {"line": "Si 2p3/2", "atom": "Si2", "which_is": "surface Si bonded to 3 N, and to Br of the species", "atoms_like_it_with_itself": 1, "bond_lengths_ang": {"N": [1.71, 1.74, 1.79], "species Br": [2.19]}, "height_over_the_clean_face's_outermost_heavy_atom_ang": -0.2, "binding_energy_eV": {"r²SCAN": 107.6, "HSE06": 107.62, "PBEsol": 107.48}, "shifts": [{"from": "the substrate's own line", "eV": {"r²SCAN": 0.79, "HSE06": 0.81, "PBEsol": 0.75}, "initial-state_part_in_r²SCAN_eV": 0.77, "final-state_part_in_r²SCAN_eV": 0.02}], "in_r²SCAN": {"bader_charge_without_and_with_the_hole_e": [2.98, 2.6], "correction_for_the_hole's_images_already_included_eV": 1.91}}, {"line": "N 1s", "atom": "N3", "which_is": "surface N bonded to H and 2 Si", "atoms_like_it_with_itself": 1, "bond_lengths_ang": {"H": [1.01], "Si": [1.71, 1.72]}, "height_over_the_clean_face's_outermost_heavy_atom_ang": -0.3, "binding_energy_eV": {"r²SCAN": 403.51, "HSE06": 403.52, "PBEsol": 403.6}, "shifts": [{"from": "the substrate's own line", "eV": {"r²SCAN": 0.88, "HSE06": 0.86, "PBEsol": 0.79}, "initial-state_part_in_r²SCAN_eV": 0.36, "final-state_part_in_r²SCAN_eV": 0.52}], "in_r²SCAN": {"bader_charge_without_and_with_the_hole_e": [-1.97, -1.58], "correction_for_the_hole's_images_already_included_eV": 1.87}}], "agreement_of_the_functionals": {"shifts_whose_sign_they_agree_on": 3, "shifts_whose_sign_they_disagree_on": 0, "their_mean_span": "0.07 eV, or 5% of the shifts' mean size"}, "clean_face's_top_atoms'_binding_energies_in_r²SCAN_eV": ["N bonded to 3 Si, 0.0 Å deep: 404.16", "Si bonded to 3 N, 0.5 Å deep: 107.24", "N bonded to 2 Si, 0.2 Å deep: 401.74", "Si bonded to 4 N, 1.6 Å deep: 106.64", "N bonded to 3 Si, 1.7 Å deep: 402.12", "N bonded to 3 Si, 1.7 Å deep: 402.98"], "structure": {"about": "In Å, with z along the outward normal. The atoms with lines are numbered, and the rest of the species and the slab's nearest atoms follow.", "cell_ang": [[13.158, 0.0, 0.0], [-6.579, 11.395, 0.0], [0.0, 0.0, 20.0]], "atoms": ["Br1 0.00 0.00 0.00", "Si2 -0.45 0.91 -1.95", "N3 -2.14 1.10 -2.06", "H -2.60 1.49 -1.25", "Si -3.11 1.14 -3.48", "N 0.03 0.12 -3.42", "N 0.28 2.54 -1.83", "N -4.12 2.52 -3.44", "N -4.17 -0.25 -3.50", "N -2.15 1.07 -4.93", "Si 1.94 2.50 -2.26", "Si -0.41 0.90 -4.92", "Si 0.75 -1.48 -3.41", "Si -0.51 3.98 -2.29", "N -1.68 3.83 -3.51", "N 0.35 -2.37 -2.04", "N 2.74 1.13 -2.02", "N 0.28 2.50 -4.93", "Si -4.64 -1.32 -2.27", "Si -3.41 4.10 -3.42"]}, "run_times": ["the ground state of a slab in VASP, in PBEsol and then r²SCAN and then HSE06, with its answer to a field (125 atoms): 906 s on 16 vCPUs (Intel Xeon).", "a core hole of a slab in VASP, in PBEsol and then r²SCAN and then HSE06, 3 runs (125 atoms): 560 to 959 s each on 16 vCPUs (AMD EPYC)."]}